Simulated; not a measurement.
{"material": "amorphous SiO₂/largely crystalline HfO₂ with an oxide layer of 50% In and 50% Nb", "family": "dipole layers between amorphous silica and largely crystalline hafnia", "design": {"dopant": "Nb", "codopant": "In", "share": 50}, "added_cations_1e14_per_cm2": {"In": 3.63, "Nb": 3.63}, "method": "Learned potentials made this structure. NEP89 quenched the two films, and PET-MAD relaxed them, and then, with every mass set to 25 u, melted the middle of the stack at 5000 K, held it at 3200 K for 4.5 ps, cooled it to 1400 K in 9 ps and then to 100 K, and relaxed it. r²SCAN at 500 eV (PAW, Γ point, dipole correction) then relaxed it for up to 12 steps, towards 0.12 eV/Å. Atoms tagged 0 stayed where the potentials put them, and those tagged 2 moved as one body. The undoped stacks' and crystalline oxides' values were calculated beforehand in the DFT code, with the same PAW files. A threshold shift is the vacuum step of a blank, which is the same stack with a layer of HfO₂, less this stack's.", "check_against_measurements": "This method missed its check: for six elements, differences between mean shifts were 0.32 V off, where 0.25 was allowed and predicting no change gives 0.44. That supports a large change's direction, and not its size. The other quantities are unchecked. No measured shift was compared for In. No measured shift was compared for Nb.", "limits": "There is no silicon channel, gate metal or fixed charge, and the layer was put at the interface by hand. The potentials have no explicit long-range electrostatics. PET-MAD's energies favour large dipoles more than r²SCAN's do, so it probably exaggerates differences between layers. The slab's free faces can set its gap. The melt's height is fixed by an assumed volume for each oxide, which the added thickness mostly repeats.", "note": "This is one small glass. Its step scatters from glass to glass by 0.6 to 1.2 V, depending on the layer, so only the mean of many is a prediction. A state's shares are as the DFT code divides it among the atoms, and another division would give other shares.", "zero_of_the_shifts": "The blank only adds HfO₂ to HfO₂, which should shift nothing, yet its vacuum step lies 0.26 ± 0.05 V from that of the stack with no layer, for an unknown cause. So the zero of these shifts is unsure by about that much, and those from the blank were mostly more negative than the measured ones. This layer's mean shift is negative from the blank and positive from the stack with no layer, so the calculation doesn't show which way it moves a threshold.", "threshold_shift_of_all_cells_V": {"mean": -0.036, "standard_error": 0.068, "cells": 126, "mean_from_the_stack_with_no_layer": 0.229}, "r2SCAN": {"vacuum_step_hafnia_less_silica_eV": -1.058, "slab_gap_eV": 3.051, "highest_filled_state_shares": {"O": 0.95, "Si": 0.0, "Hf": 0.05, "In": 0.0, "Nb": 0.0}, "lowest_empty_state_shares": {"O": 0.51, "Si": 0.06, "Hf": 0.01, "In": 0.29, "Nb": 0.12}, "threshold_shift_V": 0.042, "largest_force_left_eV_per_angstrom": 0.102, "dopants": {"In": {"effective_coordination_number": 4.56, "oxygen_bond_angstrom": 2.11, "share_of_its_oxygens_on_Si": 0.61, "share_of_its_oxygens_on_Hf": 0.33}, "Nb": {"effective_coordination_number": 4.66, "oxygen_bond_angstrom": 1.925, "share_of_its_oxygens_on_Si": 0.21, "share_of_its_oxygens_on_Hf": 0.58}}, "Si_O_Si_bridges": 42, "oxygens_on_one_Si": 12, "O_O_bonds": 0}, "structure_from_the_learned_potentials": {"cell_angstrom": [10.5, 10.5, 29.0], "elements": "O Si O O O Si Si Si Si O O Si O O O O Si O O O O O O Si O Si O O O O O Si O O O O Si O O Si O O Si O Si Si O O O Si Si Si Si O Si Si O Si O O O Si Si O O O O O O O O O O Hf O O O Hf Hf Hf O O O Hf O O O O Hf Hf Hf Hf O Hf Hf O O O O O Hf Hf O O O Hf Hf Hf O O O O O O O Hf O O O O O O O Hf O O Hf Hf Hf O O Hf O O O O Hf O O O O O O Hf O O O O O O O O In O O In O O Nb In O Nb In O O O Nb Nb", "tags": "100111011111110000011000110101110111101010111000010100011101000001110001222211122121211111112122112221212221222211121112211212122111221122112212111111111111111111111111", "positions_angstrom": [[4.648, 9.412, 12.21], [4.524, 10.298, 5.672], [1.972, 4.996, 6.218], [3.532, 10.435, 9.85], [2.64, 3.846, 10.753], [4.338, 1.856, 13.414], [3.104, 3.962, 6.788], [8.889, 5.433, 11.181], [5.069, 5.954, 15.534], [0.688, 8.465, 10.268], [8.323, 5.885, 12.636], [0.618, 9.257, 11.692], [3.686, 1.369, 12.014], [8.41, 1.773, 12.053], [4.598, 0.019, 7.31], [3.506, 0.895, 5.009], [0.924, 6.164, 6.684], [7.426, 4.479, 6.065], [9.435, 8.549, 8.382], [10.23, 4.407, 11.316], [3.388, 5.77, 15.429], [1.912, 10.171, 6.614], [0.801, 6.593, 8.253], [9.848, 1.529, 6.016], [3.621, 7.275, 18.564], [5.635, 7.192, 10.052], [3.828, 8.836, 5.448], [7.548, 8.044, 13.778], [4.62, 3.964, 6.121], [7.539, 9.844, 11.723], [1.836, 5.989, 10.545], [10.371, 7.524, 9.258], [3.237, 8.404, 7.967], [3.734, 0.888, 14.578], [1.63, 3.037, 16.411], [5.551, 4.578, 16.276], [3.536, 10.324, 11.516], [7.57, 10.186, 7.266], [7.635, 4.571, 10.611], [2.565, 8.672, 6.492], [10.205, 0.086, 11.543], [9.697, 3.078, 6.423], [8.635, 0.329, 11.183], [4.393, 6.1, 10.06], [7.576, 1.818, 13.554], [2.15, 1.126, 5.892], [9.974, 0.565, 7.33], [9.91, 5.659, 6.3], [6.497, 2.114, 6.652], [3.127, 5.144, 9.78], [7.138, 0.727, 6.082], [6.928, 6.721, 13.011], [8.919, 4.444, 6.771], [8.658, 4.427, 8.39], [4.135, 9.626, 8.595], [7.268, 4.963, 9.076], [5.273, 8.622, 9.371], [1.442, 4.72, 11.5], [6.092, 4.233, 8.268], [2.108, 9.73, 12.006], [2.488, 2.455, 6.788], [8.942, 10.105, 8.148], [6.124, 3.7, 6.724], [1.508, 7.546, 6.01], [8.492, 1.073, 5.237], [6.812, 6.522, 9.116], [8.628, 0.378, 9.552], [9.405, 6.585, 10.191], [3.309, 4.565, 8.254], [6.03, 0.002, 5.136], [0.724, 1.404, 5.159], [5.982, 1.596, 13.223], [3.707, 2.702, 22.173], [5.457, 3.819, 22.454], [0.21, 5.229, 21.972], [5.45, 5.19, 23.923], [7.376, 6.858, 18.133], [7.233, 0.161, 19.846], [8.84, 2.844, 18.52], [7.21, 1.236, 23.564], [7.208, 10.479, 21.982], [8.934, 1.419, 20.0], [1.956, 10.439, 23.936], [9.202, 6.78, 17.284], [7.204, 7.953, 22.165], [5.47, 9.109, 20.309], [4.129, 2.031, 17.353], [1.895, 9.436, 20.402], [0.25, 8.332, 19.691], [3.933, 0.064, 19.857], [0.352, 5.076, 19.657], [2.498, 3.073, 18.315], [3.695, 5.23, 21.973], [7.394, 0.222, 16.502], [8.961, 3.817, 22.457], [8.954, 5.192, 23.924], [1.922, 5.14, 18.144], [7.025, 3.99, 18.642], [8.962, 10.44, 23.934], [5.458, 10.44, 23.937], [5.455, 9.07, 22.464], [3.439, 5.699, 19.812], [3.704, 10.478, 21.98], [5.571, 6.302, 19.889], [0.21, 2.702, 22.175], [3.701, 6.481, 23.558], [1.958, 3.82, 22.461], [0.477, 0.882, 19.995], [0.209, 10.48, 21.976], [0.203, 7.954, 22.168], [5.461, 2.382, 23.984], [1.95, 7.633, 23.988], [8.988, 4.128, 20.31], [1.32, 4.54, 13.108], [2.022, 0.506, 16.768], [3.709, 1.233, 23.564], [5.31, 7.216, 16.486], [1.541, 6.681, 20.168], [5.862, 6.084, 14.072], [1.96, 2.382, 23.991], [5.455, 7.63, 23.986], [0.105, 9.974, 15.076], [0.382, 2.772, 18.912], [7.202, 6.483, 23.553], [2.944, 8.678, 15.763], [7.2, 5.228, 21.968], [7.49, 5.615, 19.76], [8.955, 9.07, 22.46], [0.209, 1.231, 23.564], [9.412, 1.563, 16.767], [9.399, 6.648, 19.637], [5.58, 7.922, 18.413], [7.211, 2.703, 22.17], [8.951, 7.632, 23.985], [5.708, 9.973, 15.579], [7.96, 0.435, 14.371], [1.953, 9.07, 22.461], [3.703, 7.953, 22.174], [2.45, 1.444, 19.608], [10.411, 8.378, 12.87], [1.954, 5.19, 23.934], [8.959, 2.383, 23.991], [8.943, 9.186, 20.415], [0.203, 6.484, 23.558], [6.21, 7.133, 11.605], [4.219, 4.088, 18.828], [0.755, 2.064, 14.203], [8.526, 8.89, 16.234], [2.046, 4.073, 20.381], [9.86, 6.87, 15.296], [6.476, 2.102, 15.971], [4.271, 9.771, 17.984], [2.384, 6.976, 16.944], [0.477, 7.573, 17.742], [9.504, 4.862, 17.785], [6.26, 9.743, 13.376], [7.219, 1.54, 18.165], [4.09, 3.389, 13.739], [3.762, 10.23, 16.162], [2.482, 3.919, 14.798], [0.132, 10.101, 18.656], [5.722, 3.039, 17.366], [9.978, 3.193, 13.125], [8.203, 3.191, 14.1], [5.487, 1.208, 20.073], [6.931, 9.554, 18.168], [0.542, 1.16, 15.864], [9.428, 8.505, 14.581]]}, "structure_after_r2SCAN": {"cell_angstrom": [10.5, 10.5, 29.0], "elements": "O Si O O O Si Si Si Si O O Si O O O O Si O O O O O O Si O Si O O O O O Si O O O O Si O O Si O O Si O Si Si O O O Si Si Si Si O Si Si O Si O O O Si Si O O O O O O O O O O Hf O O O Hf Hf Hf O O O Hf O O O O Hf Hf Hf Hf O Hf Hf O O O O O Hf Hf O O O Hf Hf Hf O O O O O O O Hf O O O O O O O Hf O O Hf Hf Hf O O Hf O O O O Hf O O O O O O Hf O O O O O O O O In O O In O O Nb In O Nb In O O O Nb Nb", "tags": "100111011111110000011000110101110111101010111000010100011101000001110001222211122121211111112122112221212221222211121112211212122111221122112212111111111111111111111111", "positions_angstrom": [[4.825, 9.497, 12.077], [4.524, 10.298, 5.672], [1.972, 4.996, 6.218], [3.549, 10.48, 9.799], [2.74, 3.916, 10.74], [4.596, 1.964, 13.21], [3.104, 3.962, 6.788], [9.025, 5.445, 11.091], [5.401, 5.943, 15.306], [0.861, 8.573, 10.093], [8.544, 5.927, 12.552], [0.802, 9.36, 11.517], [3.88, 1.459, 11.85], [8.619, 1.884, 11.93], [4.598, 0.019, 7.31], [3.506, 0.895, 5.009], [0.924, 6.164, 6.684], [7.426, 4.479, 6.065], [9.435, 8.549, 8.382], [10.375, 4.434, 11.184], [3.735, 5.821, 15.179], [1.912, 10.171, 6.614], [0.801, 6.593, 8.253], [9.848, 1.529, 6.016], [4.077, 7.29, 18.266], [5.741, 7.233, 9.97], [3.828, 8.836, 5.448], [7.752, 8.085, 13.638], [4.62, 3.964, 6.121], [7.804, 9.877, 11.646], [1.974, 6.086, 10.488], [10.442, 7.585, 9.226], [3.237, 8.404, 7.967], [4.039, 0.988, 14.38], [2.002, 3.014, 16.134], [5.864, 4.56, 16.033], [3.674, 10.402, 11.45], [7.57, 10.186, 7.266], [7.697, 4.647, 10.588], [2.565, 8.672, 6.492], [10.416, 0.204, 11.368], [9.697, 3.078, 6.423], [8.827, 0.436, 11.102], [4.528, 6.111, 10.018], [7.779, 1.935, 13.442], [2.15, 1.126, 5.892], [9.974, 0.565, 7.33], [9.91, 5.659, 6.3], [6.497, 2.114, 6.652], [3.236, 5.188, 9.756], [7.138, 0.727, 6.082], [7.159, 6.773, 12.852], [8.919, 4.444, 6.771], [8.658, 4.427, 8.39], [4.135, 9.626, 8.595], [7.277, 4.983, 9.052], [5.316, 8.652, 9.317], [1.544, 4.821, 11.425], [6.092, 4.233, 8.268], [2.266, 9.796, 11.966], [2.488, 2.455, 6.788], [8.942, 10.105, 8.148], [6.124, 3.7, 6.724], [1.508, 7.546, 6.01], [8.492, 1.073, 5.237], [6.88, 6.554, 8.997], [8.675, 0.466, 9.49], [9.507, 6.656, 10.174], [3.309, 4.565, 8.254], [6.03, 0.002, 5.136], [0.724, 1.404, 5.159], [6.223, 1.681, 13.006], [4.208, 2.733, 21.837], [5.958, 3.85, 22.118], [0.712, 5.26, 21.636], [5.952, 5.221, 23.587], [7.826, 6.909, 17.85], [7.679, 0.21, 19.534], [9.289, 2.889, 18.185], [7.711, 1.267, 23.228], [7.709, 10.51, 21.646], [9.378, 1.463, 19.666], [2.457, 10.47, 23.6], [9.636, 6.784, 16.999], [7.706, 7.984, 21.829], [5.946, 9.162, 19.994], [4.535, 1.983, 17.106], [2.394, 9.453, 20.067], [0.736, 8.369, 19.359], [4.374, 0.118, 19.548], [0.826, 5.103, 19.344], [2.917, 3.076, 18.005], [4.197, 5.261, 21.637], [7.771, 0.29, 16.226], [9.462, 3.848, 22.121], [9.455, 5.223, 23.588], [2.378, 5.154, 17.817], [7.473, 4.039, 18.341], [9.464, 10.471, 23.598], [5.959, 10.471, 23.601], [5.956, 9.101, 22.128], [3.915, 5.715, 19.495], [4.206, 10.509, 21.644], [6.028, 6.321, 19.588], [0.711, 2.734, 21.839], [4.202, 6.512, 23.222], [2.459, 3.851, 22.125], [0.913, 0.928, 19.687], [0.71, 10.511, 21.64], [0.705, 7.985, 21.832], [5.962, 2.414, 23.648], [2.451, 7.664, 23.652], [9.464, 4.17, 19.982], [1.433, 4.698, 13.034], [2.382, 0.508, 16.504], [4.21, 1.264, 23.228], [5.737, 7.211, 16.213], [2.016, 6.706, 19.823], [6.116, 6.039, 13.833], [2.461, 2.413, 23.655], [5.957, 7.661, 23.65], [0.425, 9.981, 14.774], [0.827, 2.806, 18.605], [7.704, 6.514, 23.217], [3.36, 8.716, 15.465], [7.701, 5.26, 21.632], [7.952, 5.647, 19.459], [9.457, 9.102, 22.124], [0.711, 1.262, 23.228], [9.805, 1.593, 16.463], [9.875, 6.679, 19.299], [6.024, 7.948, 18.123], [7.713, 2.735, 21.834], [9.452, 7.664, 23.649], [6.054, 10.023, 15.33], [8.263, 0.533, 14.154], [2.455, 9.102, 22.125], [4.204, 7.984, 21.838], [2.891, 1.485, 19.335], [10.575, 8.41, 12.606], [2.455, 5.222, 23.598], [9.46, 2.414, 23.655], [9.438, 9.225, 20.08], [0.705, 6.516, 23.222], [6.413, 7.217, 11.473], [4.676, 4.078, 18.513], [1.078, 2.064, 13.907], [8.898, 8.98, 15.984], [2.526, 4.1, 20.051], [10.155, 6.887, 15.001], [6.816, 2.14, 15.673], [4.672, 9.768, 17.708], [2.8, 7.04, 16.668], [0.907, 7.622, 17.405], [9.949, 4.877, 17.448], [6.472, 9.8, 13.204], [7.638, 1.607, 17.863], [4.355, 3.505, 13.484], [4.123, 10.28, 15.922], [2.76, 4.023, 14.565], [0.616, 10.15, 18.338], [6.111, 3.043, 17.14], [10.199, 3.226, 13.022], [8.427, 3.314, 13.966], [5.939, 1.264, 19.74], [7.331, 9.614, 17.87], [0.913, 1.133, 15.555], [9.675, 8.52, 14.324]]}, "run_times": ["melt and quench of 2 cells with the learned potential PET-MAD, 64 runs (168 atoms): 4,223 to 6,777 s each on 4 vCPUs (AMD EPYC).", "r²SCAN relaxation, 127 runs (168 atoms): 143 to 1,041 s each on 16 vCPUs (AMD EPYC, Intel Xeon).", "HSE06 single point, 4 runs (168 atoms): 606 to 761 s each on 16 vCPUs (AMD EPYC, Intel Xeon)."]}